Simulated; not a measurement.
{"material": "A free film of tetragonal (P4₂/nmc) Hf0.5Zr0.5O2 with (110) faces, 2 layers of cations thick, with its lattice free, bare", "series": ["A free film of tetragonal (P4₂/nmc) Hf0.5Zr0.5O2 with (110) faces, 2 layers of cations thick, bare. What changes is the strain.", "A free film of tetragonal (P4₂/nmc) Hf0.5Zr0.5O2 with (110) faces, with its lattice free, bare. What changes is the thickness.", "A free film of a compound in the phase tetragonal (P4₂/nmc) with (110) faces, 2 layers of cations thick, with its lattice free, bare. What changes is the compound.", "A free film of Hf0.5Zr0.5O2 with faces that come from the fluorite cube's {100}, 2 layers of cations thick, with its lattice free, bare. What changes is the phase and its face."], "method": "Plane-wave PAW DFT in VASP 6.6.1, with static nuclei and a 600 eV cutoff, on a neutral periodic film of Hf2Zr2O8 with 14 Å of vacuum and a dipole correction. It was cut from the crystal's r²SCAN+rVV10 structure (indexed on a cell of 3.580, 3.580 and 5.181 Å at 90.0°, 90.0° and 90.0°), with a face of 5.062 × 5.181 Å at 90.0°. Hf and Zr fill alternate planes, which cross the film. Energies are on a 2×2 k-mesh that is shifted off Γ. Levels are on a 2×2 one with Γ, which can miss a band's edge, and so are HSE06's energies, as differences from r²SCAN+rVV10's. One-shot HSE06 is HSE06's energy and levels on r²SCAN+rVV10's orbitals, without self-consistency. There is no vibrational energy, substrate or electrode. It began as the film that was found at that lattice with the help of the learned potential PET-MAD, whose search is in its own record, and r²SCAN+rVV10 then relaxed its atoms and its face's cell, with steps from PET-MAD. Areas are those before that, and its bonds are compared with the crystal's with that strain undone. That ended out of its phase, so it also freed 1 other form from that lattice. This one ended lowest, and came from another start than the first. The energy gained by freeing the lattice counts from the lower of that start and the first. Every atom was free, with no symmetry. The other functionals' values are single points on that structure and on its crystal's. By our own marks, a film keeps its phase if at most a twentieth of its middle layers' bonds break, as few are new, and as vectors they lie within 0.3 Å of the crystal's on average, and keep 40% of the differences between their lengths. A bond that moves by over 1.2 Å counts as broken.", "known_errors": ["r²SCAN+rVV10's bare surface energies, as means over Wulff shapes, against 17 measured on oxides, nearly all by calorimetry on powders: 28% off on average (our mark is 25%), and 7 are too large in size; the changes between them are 79% off (mark 50%), and 37 of 49 go the right way. This missed our marks. The measurements disagree too: monoclinic ZrO2 has 3.45 J/m² by its heat of solution (Radha et al., 2009), and 1.93 by that of adsorbing water (Drazin and Castro, 2015).", "r²SCAN+rVV10's shifts of the outer atoms, against 18 from diffraction on TiO2, Al2O3, MgO and ZnO: 64% off on average (our mark is 40%), and 12 are too large in size; 16 of 18 have the right sign. This missed our marks.", "The crystals' ionisation energies in HSE06, one-shot or self-consistent, against 9 from photoemission on oxides and GaN: 7% off on average (our mark is 10%), and 3 are too large in size; the changes between them are 71% off (mark 50%), and 24 of 27 go the right way. This missed our marks.", "A search with twice the effort, from another seed, found a lower form, by over 0.02 J/m², in 0 of 40 bare films that keep their phase. The largest gain was 0.00 J/m², or 0% of their mean surface energy.", "The records give the forms so found, but a film with no such start may have missed as much.", "In PBEsol, Quantum ESPRESSO's energies for each area differ from VASP's by 1.1% on average, in 82 of our bare films.", "On average over the 306 of our bare Hf0.5Zr0.5O2 films that had both, one-shot HSE06 differs from self-consistent HSE06 by 0.2% in the energy for each area, +0.05 eV (+0.6%) in the ionisation energy and +0.13 eV (+2.4%) in the gap."], "doubts": ["Some of these results are doubtful; see the notes after them."], "thickness_at_the_crystal's_density_nm": 0.51, "energies": {"about": "The film's energy over that of its crystal, for the area of its two faces, so it's their mean.", "excess_energy_J_per_m2": {"r²SCAN+rVV10": 0.969, "r²SCAN": 0.732, "PBEsol": 0.686, "LDA": 0.944, "one-shot HSE06": 0.57, "HSE06": 0.573, "spread_as_percent_of_the_main_value": 41}, "the_compound's_usual_phase": "monoclinic (P2₁/c)", "the_film's_energy_over_that_phase's_crystal_meV_per_cation": {"r²SCAN+rVV10": 888.0, "r²SCAN": 713.0, "PBEsol": 668.1, "LDA": 857.4, "one-shot HSE06": 592.6, "HSE06": 593.6}, "its_own_crystal's_part_of_that_meV_per_cation": {"r²SCAN+rVV10": 94.9, "r²SCAN": 114.1, "PBEsol": 106.6, "LDA": 84.7, "one-shot HSE06": 125.9, "HSE06": 124.8}}, "r²SCAN+rVV10_stress": {"principal_strains_percent": [8.48, -9.81], "energy_gained_by_freeing_the_lattice_meV_per_cation": 485.4}, "levels_eV": {"the_top's_vacuum_over_the_bottom's": {"r²SCAN+rVV10": 0.0, "r²SCAN": 0.0, "PBEsol": 0.0, "LDA": 0.0, "HSE06": 0.0}, "about_the_edges": "Against the vacuum beside each face. The film's own edges are its last filled and first empty levels, wherever in the film they lie.", "the_film's_own_edges": {"r²SCAN+rVV10": {"top": {"ionisation_energy": 8.66, "electron_affinity": 3.35}, "bottom": {"ionisation_energy": 8.66, "electron_affinity": 3.35}, "gap": 5.31}, "one-shot HSE06": {"top": {"ionisation_energy": 9.44, "electron_affinity": 2.85}, "bottom": {"ionisation_energy": 9.44, "electron_affinity": 2.85}, "gap": 6.58}, "HSE06": {"top": {"ionisation_energy": 9.44, "electron_affinity": 2.97}, "bottom": {"ionisation_energy": 9.44, "electron_affinity": 2.97}, "gap": 6.47}}}, "r²SCAN+rVV10_structure": {"about": "Coordinations are Hoppe's effective ones, with their weighted bond lengths. An anion's charge is Bader's, with its hydrogens'. A face's anions are those down to 1.2 Å under its outer layer of cations.", "space_group_within_0.05_A": "P2/c", "its_cut_leaves_two_like_faces": true, "the_crystal": {"coordination": 6.7, "bond_A": 2.15, "bader_charge_e": 2.68, "anions": ["8 O on 4 cations at 2.22 Å, -1.34 e"]}, "layers_of_cations_from_the_top": {"coordination": [4.9, 4.9], "bond_A": [2.049, 2.049], "bader_charge_e": [2.6, 2.6]}, "spacings_between_them_A": [2.402], "their_changes_from_the_crystal's_percent": [-5.1], "each_face's_anions_and_any_foreign_ones_inside": {"top": ["2 O on 2 cations at 1.96 Å, -1.22 e", "2 O on 4 cations at 2.22 Å, -1.38 e"], "bottom": ["2 O on 2 cations at 1.96 Å, -1.22 e", "2 O on 4 cations at 2.22 Å, -1.38 e"]}, "cell_A": [[5.087, 0.459, 0.0], [0.47, 5.086, 0.0], [0.0, 0.0, 18.5]], "fractional_positions": {"O": "0.7447 0.2490 0.6229; 0.2532 0.7468 0.6229; 0.2462 0.2509 0.5259; 0.7516 0.7448 0.5259; 0.7462 0.2509 0.4741; 0.2516 0.7448 0.4741; 0.7532 0.7467 0.3771; 0.2446 0.2488 0.3771", "Zr": "0.9989 0.9978 0.5666; 0.4989 0.9978 0.4334", "Hf": "0.4989 0.4979 0.5632; 0.9989 0.4978 0.4368"}}, "notes_on_the_results": {"doubts": ["This film has left the phase that it was cut from, so its values are those of the lowest form that was found, and its energy for each area isn't that phase's surface energy. "]}, "run_times": ["a crystal's r²SCAN+rVV10 relaxation in VASP, with steps from PET-MAD, 5 runs (12 to 24 atoms): 246 to 776 s each on 16 vCPUs (AMD EPYC, Intel Xeon).", "a search of the faces with the learned potential PET-MAD, 2 runs (12 atoms): 86 to 152 s each on 16 vCPUs (AMD EPYC, Intel Xeon).", "a film's r²SCAN+rVV10 relaxation in VASP, with steps from PET-MAD, 6 runs (12 atoms): 205 to 1,462 s each on 8 vCPUs (AMD EPYC, Intel Xeon).", "relaxations with the learned potential PET-MAD (12 atoms): 39 s on 8 vCPUs (AMD EPYC).", "a film's single points in VASP, in r²SCAN+rVV10, r²SCAN, PBEsol and the LDA, with Bader's charges by critic2 (12 atoms): 211 s on 8 vCPUs (AMD EPYC).", "a film's one-shot HSE06 single point in VASP, after one in r²SCAN+rVV10 (12 atoms): 77 s on 16 vCPUs (AMD EPYC).", "a film's HSE06 single point in VASP, after one in r²SCAN+rVV10 (12 atoms): 325 s on 16 vCPUs (AMD EPYC).", "a crystal's single points in VASP, in r²SCAN+rVV10, r²SCAN, PBEsol and the LDA, with Bader's charges by critic2 (12 atoms): 136 s on 8 vCPUs (Intel Xeon).", "a crystal's one-shot HSE06 single point in VASP, after one in r²SCAN+rVV10, 3 runs (12 atoms): 97 to 210 s each on 8 vCPUs (AMD EPYC).", "a crystal's HSE06 single point in VASP, after one in r²SCAN+rVV10 (12 atoms): 750 s on 16 vCPUs (AMD EPYC).", "a crystal's single points in VASP, in r²SCAN+rVV10, r²SCAN, PBEsol and the LDA, with Bader's charges by critic2, 2 runs (12 atoms): 192 to 322 s each on 16 vCPUs (AMD EPYC).", "a crystal's HSE06 single point in VASP, after one in r²SCAN+rVV10, 2 runs (12 atoms): 929 to 1,123 s each on 32 vCPUs (AMD EPYC)."]}